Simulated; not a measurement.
{"formula": "Y6SnP2S3", "space_group": "C2/m", "property": "relaxed structure and formation energy", "method": {"name": "r²SCAN", "program": "dft", "known_error": "On compounds other than oxides and halides in our tests, it missed measured formation enthalpies by 0.06 eV per atom and volumes by 1.6% on average. Its competing phases and elements may have used any of our builds. Put on one zero, their energies agreed within 0.13 meV per atom in nine of ten, but about one magnetic run in fifty ended in another state."}, "notes": ["A learned potential took the relaxation's first steps, and DFT finished it. No distortion of lower symmetry was looked for, except any that an order of spins or orbitals brings, so the crystal may be unstable against one.", "The values with spin–orbit coupling rest on a further run, with no atom moved. All the others leave it out.", "The hull is built from a list of measured and predicted phases of these elements, in the same method. Most of those were relaxed by a learned potential and then loosely by DFT, which in a few left the potential's cell as it was.", "In our tests the cohesive energies of 22 transition metals missed by 0.4 eV per atom on average, and a compound carries its elements' errors in proportion.", "The states at the Fermi level are averaged over about 0.1 eV.", "A label such as Y1 counts that element's sites, in the structure's order.", "Our list of phases has no other structure of this formula, so none was compared."], "structure": {"cell": {"a": 17.607, "b": 4.017, "c": 8.116, "beta": 102.94}, "sites": [["Y", "4i", 0.1704, 0, 0.5785], ["Y", "4i", 0.1718, 0, 0.095], ["Y", "4i", 0.4974, 0, 0.7342], ["Sn", "2a", 0, 0, 0], ["P", "4i", 0.3321, 0, 0.6636], ["S", "2c", 0, 0, 0.5], ["S", "4i", 0.3333, 0, 0.1683]], "relaxed_in": "r²SCAN", "before_relaxation": {"source": "a calculated one from the Alexandria database", "space_group": "C2/m", "cell": {"a": 17.626, "b": 4.015, "c": 8.138, "beta": 102.99}, "sites": [["Y", "4i", 0.1704, 0, 0.5783], ["Y", "4i", 0.1727, 0, 0.0957], ["Y", "4i", 0.4973, 0, 0.7321], ["Sn", "2a", 0, 0, 0], ["P", "4i", 0.3322, 0, 0.664], ["S", "2c", 0, 0, 0.5], ["S", "4i", 0.3339, 0, 0.1684]]}}, "values": {"formation_energy_eV_per_atom": -1.907, "energy_above_hull_meV_per_atom": 51, "cohesive_energy_eV_per_atom": 5.54, "band_gap_eV": 0.0, "states_at_fermi_level_per_eV_per_atom": 0.29, "unenhanced_sommerfeld_coefficient_mJ_per_K2_per_mol_of_atoms": 0.7, "density_g_per_cm3": 4.81, "volume_Å3_per_atom": 23.31, "magnetic_order": "none", "formation_energy_with_spin_orbit_eV_per_atom": -1.908, "band_gap_with_spin_orbit_eV": 0.0, "states_at_fermi_level_with_spin_orbit_per_eV_per_atom": 0.29, "dimensions_of_bonding": 3, "is_polar": false, "nearest_neighbours_Å": {"Y–P": 2.77, "Y–S": 2.77, "Y–Sn": 2.94}, "neighbours": {"Y1": "3 P (1 at 2.77 and 2 at 2.80 Å) and 3 S (2 at 2.88 and 1 at 2.92 Å) [YP₃S₃ octahedron]", "Y2": "3 S (1 at 2.77 and 2 at 2.92 Å), 2 P at 2.82 Å and 1 Sn at 2.95 Å", "Y3": "3 S (2 at 2.77 and 1 at 2.91 Å), 1 P at 2.84 Å and 2 Sn at 2.94 Å [YS₃P, with angles of 91, 92, 93 and 176°]", "Sn": "6 Y (4 at 2.94 and 2 at 2.95 Å) [octahedron, angles 86 to 94°]", "P": "6 Y at 2.77 to 2.84 Å", "S1": "6 Y (4 at 2.77 and 2 at 2.92 Å)", "S2": "6 Y at 2.77 to 2.92 Å"}, "shortest_distances_of_other_pairs_Å": {"Y–Y": 3.82}, "lowest_mixture_of_other_formulas": [{"formula": "Y2PS", "space_group": "R-3m", "share_of_atoms": 0.606, "formation_energy_eV_per_atom": -2.142, "structure_is_from": "the Materials Project"}, {"formula": "Y5Sn3S", "space_group": "P6_3/mcm", "share_of_atoms": 0.204, "formation_energy_eV_per_atom": -1.273, "structure_is_by_analogy": true}, {"formula": "Y5PS5", "space_group": "C2/m", "share_of_atoms": 0.167, "formation_energy_eV_per_atom": -2.311, "structure_is_from": "Alexandria"}, {"formula": "YSn2", "space_group": "Cmcm", "share_of_atoms": 0.023, "formation_energy_eV_per_atom": -0.639, "structure_is_from": "the Materials Project"}], "energy_above_that_mixture_meV_per_atom": 51}, "notes_on_the_results": {"notes": ["Through its 3 P and 3 S, Y1 shares edges with 12 Y, and corners with 6 Y (Y–P/S–Y 177 to 180°). Through its 2 P and 3 S, Y2 shares edges with 8 Y, and corners with 9 Y (Y–P/S–Y 92 to 178°). Through its 1 P and 3 S, Y3 shares edges with 5 Y, and corners with 10 Y (Y–S/P–Y 92 to 180°). That count leaves out Sn.", "The formation energy is relative to hcp Y (ferromagnetic in r²SCAN, unlike the real metal; the moments lower that metal by about 40 meV per Y atom), grey Sn, black P (measured enthalpies usually start from red P or else from white P, which lies higher) and orthorhombic S₈.", "No lower state came from starting with parallel spins."]}, "run_times": {"relaxation_and_ground_state": ["The learned potential PET-MAD, first guess at the structure, which DFT may not use (12 atoms): 15 s on 4 vCPUs (AMD EPYC).", "r²SCAN single point, 2 runs (12 atoms): 14 s (135 k-points, light settings) and 16 s (36 k-points, spin-polarised) on 4 vCPUs (AMD EPYC).", "r²SCAN single point, 3 runs (12 atoms): from 10 s (135 k-points, spin-polarised, light settings) to 11 s (288 k-points) on 16 vCPUs (AMD EPYC), summing to 32 s.", "r²SCAN relaxation, 2 runs (12 atoms): 13 s (288 k-points, 4 steps) and 15 s (162 k-points, 5 steps) on 16 vCPUs (AMD EPYC).", "r²SCAN single point with band energies (12 atoms, 160 k-points, bands at 225 k-points): 16 s on 16 vCPUs (AMD EPYC).", "r²SCAN single point with density of states (12 atoms, 80 k-points, 640-point k-mesh for the density of states): 8 s on 16 vCPUs (AMD EPYC).", "r²SCAN+SOC single point with density of states (12 atoms, 80 k-points, 640-point k-mesh for the density of states): 41 s on 16 vCPUs (AMD EPYC).", "Together these used 36 vCPU-minutes."]}}